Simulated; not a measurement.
{"formula": "CaHPO4", "space_group": "P1", "property": "dielectric response", "method": {"name": "r²SCAN perturbation theory, at 0 K", "program": "dft"}, "notes": ["Any group that turns in the real crystal, and would add to the static permittivity, is held here in one orientation.", "The indices and the reflectance, at normal incidence, hold well below the gap and above the vibrations, and the polarisability is by Clausius and Mossotti's relation. A single permittivity is a mean over directions, and the single index and the reflectance follow from the mean electronic permittivity. The principal indices are listed lowest first, and the birefringence is their spread.", "Tensors have x along a and y in the plane of a and b, and a Born tensor is that of the atom at its site's listed position, with a row for each direction of the field. An element's sites are numbered in the structure's order.", "The listed frequencies are harmonic, at Γ and transverse, with each degenerate set given once. Stability away from Γ wasn't calculated.", "The static permittivity is for a cell that keeps its shape, so it leaves out any part from a piezoelectric strain.", "The remaining notes are on the crystal's structure and ground state.", "The gap in r²SCAN is typically 20 to 30% too narrow, by our tests."], "caution": "Some of these results are doubtful; see the notes after them.", "structure": {"cell": {"a": 6.63, "b": 6.913, "c": 7.003, "alpha": 75.92, "beta": 83.64, "gamma": 88.43}, "sites": [["Ca", "1a", 0, 0, 0], ["Ca", "1a", 0.1229, 0.4108, 0.5453], ["Ca", "1a", 0.395, 0.8995, 0.6055], ["Ca", "1a", 0.7236, 0.5485, 0.939], ["H", "1a", 0.3056, 0.2559, 0.218], ["H", "1a", 0.5622, 0.7005, 0.2961], ["H", "1a", 0.6759, 0.2366, 0.8138], ["H", "1a", 0.8261, 0.1736, 0.3173], ["P", "1a", 0.1833, 0.5012, 0.986], ["P", "1a", 0.5034, 0.9983, 0.0608], ["P", "1a", 0.6124, 0.4059, 0.4768], ["P", "1a", 0.9389, 0.9171, 0.5476], ["O", "1a", 0.0389, 0.6697, 0.0111], ["O", "1a", 0.0494, 0.0586, 0.6408], ["O", "1a", 0.0682, 0.3559, 0.9012], ["O", "1a", 0.0823, 0.7486, 0.5205], ["O", "1a", 0.2293, 0.3877, 0.2053], ["O", "1a", 0.3497, 0.9857, 0.9214], ["O", "1a", 0.3826, 0.5702, 0.8622], ["O", "1a", 0.4075, 0.0442, 0.252], ["O", "1a", 0.444, 0.2551, 0.5583], ["O", "1a", 0.5018, 0.6173, 0.4319], ["O", "1a", 0.6444, 0.816, 0.1], ["O", "1a", 0.6621, 0.177, 0.9615], ["O", "1a", 0.7299, 0.3813, 0.2838], ["O", "1a", 0.7374, 0.8486, 0.6676], ["O", "1a", 0.7601, 0.4045, 0.6313], ["O", "1a", 0.8982, 0.0382, 0.3293]], "relaxed_in": "r²SCAN", "starting_structure": "a calculated one from the Materials Project"}, "values": {"static_permittivity": 8.18, "electronic_permittivity": 2.68, "ionic_permittivity": 5.5, "refractive_index": 1.64, "principal_refractive_indices": [1.618, 1.635, 1.655], "birefringence": 0.038, "reflectance_below_the_gap": 0.058, "electronic_polarisability_Å3_per_formula_unit": 6.62, "static_permittivity_tensor": [[7.97, 0.26, 0.1], [0.26, 8.37, -0.77], [0.1, -0.77, 8.18]], "electronic_permittivity_tensor": [[2.68, -0.05, -0.01], [-0.05, 2.69, -0.04], [-0.01, -0.04, 2.66]], "born_charges_e": [{"site": "Ca1", "mean": 2.5, "tensor": [[2.59, -0.05, -0.13], [0.02, 2.58, 0.1], [-0.11, 0.14, 2.34]]}, {"site": "Ca2", "mean": 2.51, "tensor": [[2.61, -0.14, -0.08], [-0.02, 2.56, 0.09], [-0.16, 0.16, 2.35]]}, {"site": "Ca3", "mean": 2.5, "tensor": [[2.54, 0.11, 0.06], [0.01, 2.44, 0.04], [0.01, -0.08, 2.53]]}, {"site": "Ca4", "mean": 2.49, "tensor": [[2.57, 0.07, 0.06], [0.01, 2.43, 0.03], [0.06, -0.05, 2.47]]}, {"site": "H1", "mean": 0.85, "tensor": [[0.71, -0.64, 0.12], [-0.57, 1.51, -0.15], [0.11, -0.16, 0.34]]}, {"site": "H2", "mean": 0.88, "tensor": [[0.29, 0.05, -0.14], [0.24, 0.69, -0.87], [-0.34, -0.57, 1.64]]}, {"site": "H3", "mean": 0.83, "tensor": [[0.38, 0.06, -0.2], [0.08, 0.59, -0.59], [-0.18, -0.52, 1.53]]}, {"site": "H4", "mean": 0.88, "tensor": [[0.72, -0.7, 0.1], [-0.59, 1.6, -0.16], [0.11, -0.19, 0.32]]}, {"site": "P1", "mean": 3.36, "tensor": [[3.55, -0.02, 0.03], [-0.03, 3.35, -0.22], [0.02, -0.09, 3.19]]}, {"site": "P2", "mean": 3.37, "tensor": [[3.4, -0.08, 0], [-0.18, 3.39, 0.2], [0.08, -0.11, 3.32]]}, {"site": "P3", "mean": 3.32, "tensor": [[3.33, 0.05, -0.09], [-0.17, 3.19, 0.08], [0.33, -0.03, 3.45]]}, {"site": "P4", "mean": 3.36, "tensor": [[3.52, 0.01, 0.05], [-0.05, 3.32, -0.19], [0, -0.12, 3.25]]}, {"site": "O1", "mean": -1.7, "tensor": [[-1.78, 0.43, 0.02], [0.49, -2.23, -0.07], [0.03, -0.05, -1.09]]}, {"site": "O2", "mean": -1.73, "tensor": [[-1.67, -0.36, -0.22], [-0.39, -1.98, -0.24], [-0.2, -0.27, -1.53]]}, {"site": "O3", "mean": -1.73, "tensor": [[-1.66, -0.37, -0.21], [-0.43, -2.02, -0.22], [-0.21, -0.26, -1.51]]}, {"site": "O4", "mean": -1.67, "tensor": [[-1.67, 0.43, 0.02], [0.48, -2.21, -0.06], [0.04, -0.04, -1.12]]}, {"site": "O5", "mean": -1.6, "tensor": [[-1.24, 0.44, -0.39], [0.43, -1.56, 0.4], [-0.29, 0.31, -2.01]]}, {"site": "O6", "mean": -1.63, "tensor": [[-2.01, -0.16, -0.43], [-0.15, -1.22, -0.3], [-0.41, -0.26, -1.66]]}, {"site": "O7", "mean": -1.65, "tensor": [[-2.18, -0.19, 0.39], [-0.17, -1.29, 0.24], [0.38, 0.19, -1.49]]}, {"site": "O8", "mean": -1.68, "tensor": [[-1.28, 0.45, 0.23], [0.4, -1.72, -0.35], [0.16, -0.24, -2.04]]}, {"site": "O9", "mean": -1.64, "tensor": [[-1.95, -0.33, 0.22], [-0.35, -1.69, 0.21], [0.18, 0.21, -1.28]]}, {"site": "O10", "mean": -1.63, "tensor": [[-1.14, 0.32, 0.06], [0.31, -2.08, 0.58], [0.06, 0.55, -1.68]]}, {"site": "O11", "mean": -1.77, "tensor": [[-1.54, 0.41, 0.09], [0.47, -2.08, 0.36], [0.05, 0.34, -1.7]]}, {"site": "O12", "mean": -1.65, "tensor": [[-1.46, -0.35, 0.39], [-0.41, -1.67, 0.65], [0.38, 0.62, -1.82]]}, {"site": "O13", "mean": -1.7, "tensor": [[-1.37, 0.43, 0.33], [0.44, -1.65, -0.23], [0.2, -0.1, -2.09]]}, {"site": "O14", "mean": -1.67, "tensor": [[-2.19, -0.14, 0.42], [-0.14, -1.28, 0.26], [0.41, 0.24, -1.54]]}, {"site": "O15", "mean": -1.77, "tensor": [[-1.87, -0.22, -0.36], [-0.16, -1.3, 0.02], [-0.4, 0.03, -2.15]]}, {"site": "O16", "mean": -1.64, "tensor": [[-1.21, 0.48, -0.35], [0.44, -1.66, 0.4], [-0.28, 0.36, -2.04]]}], "infrared_active_frequencies_cm-1": [76, 99, 108, 121, 125, 133, 139, 143, 152, 155, 157, 163, 166, 170, 179, 181, 185, 196, 202, 207, 213, 220, 228, 232, 239, 252, 259, 262, 267, 274, 282, 306, 308, 384, 395, 406, 412, 424, 428, 431, 471, 506, 526, 531, 542, 551, 554, 557, 565, 570, 578, 580, 594, 859, 872, 884, 897, 903, 915, 926, 938, 946, 988, 993, 1008, 1016, 1062, 1073, 1096, 1105, 1133, 1136, 1144, 1179, 1349, 1376, 1424, 2520, 2571, 2701, 2899], "permittivity_that_each_adds": [0.07, 0.15, 0.23, 0.09, 0.15, 0.04, 0.16, 0.05, 0.0, 0.03, 0.06, 0.04, 0.13, 0.03, 0.12, 0.05, 0.12, 0.19, 0.15, 0.29, 0.05, 0.22, 0.15, 0.42, 0.05, 0.33, 0.25, 0.29, 0.17, 0.06, 0.01, 0.1, 0.04, 0.02, 0.02, 0.05, 0.0, 0.01, 0.01, 0.01, 0.05, 0.15, 0.04, 0.02, 0.06, 0.02, 0.01, 0.02, 0.03, 0.03, 0.01, 0.0, 0.0, 0.02, 0.03, 0.0, 0.03, 0.03, 0.02, 0.02, 0.0, 0.03, 0.04, 0.0, 0.05, 0.01, 0.07, 0.03, 0.01, 0.06, 0.02, 0.01, 0.01, 0.04, 0.0, 0.01, 0.01, 0.06, 0.01, 0.02, 0.01], "other_optical_frequencies_cm-1": [], "highest_polar_longitudinal_frequency_cm-1": 2930}, "measured": ["Measured on CaHPO4 (monetite, P-1): refractive index 1.614 (at 589 nm, single listed index)."], "ground_state": {"method": "r²SCAN", "program": "dft", "energy_above_hull_meV_per_atom": 0, "magnetic_order": "none"}, "notes_on_the_results": {"notes": ["Of the 5.50 that the ions add to the mean permittivity, 0.42 comes from the vibration at 232 cm⁻¹ (kinetic energy 51% O and 39% Ca). The lowest vibration that adds 0.1 or more is at 99 cm⁻¹ (62% O, 23% Ca and 15% P), and adds 0.15. The polar vibrations' mean frequency, weighted by what each adds and taken over inverse squares, is 200 cm⁻¹. That leaves out those under 99 cm⁻¹, which together add only 0.07.", "The lowest optical vibration's kinetic energy is 49% Ca, 36% O and 14% P, and the highest one's 93% H.", "A proton lies in a short hydrogen bond, which harmonic vibrations describe poorly.", "The remaining notes are on the crystal's structure and ground state.", "Learned potentials relaxed some other structures of this formula and put them higher, and DFT didn't calculate them, so one may still be lower."], "on_the_method": {"known_error": "In our tests against measurements, in r²SCAN, electronic permittivities of main-group and closed-shell compounds were typically 4% too high (65 crystals), and static ones under 20 were 4% off (85, mostly measured at room temperature), but no tested crystal was molecular or hydrogen-bonded."}}, "run_times": {"this_property": ["r²SCAN DFPT Γ-point phonons, permittivity and Born charges with their ground state (28 atoms, 36 k-points, further k-points of its own for the field's response): 2.9 min on 16 vCPUs (Intel Xeon)."]}}